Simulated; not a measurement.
{"material": "amorphous Ge₄₀Te₃₆Se₂₄", "nominal_atomic_percent": {"Ge": 40.0, "Se": 24.0, "Te": 36.0}, "how_its_cells_were_made": "A learned potential (a NEP) cooled 6 melts of about 100 atoms (starting temperature 1200 K) at 0.7 K/ps, under 0.3 GPa, and another, PET-MAD, annealed them. VASP, in r²SCAN+rVV10 without spin, then relaxed each glass's atoms and volume at 0 K. The melts were cooled under a load, which was chosen to bring six trial glasses near their measured densities. So fast a quench leaves more disorder than a real glass has, and the composition may really crystallise or unmix.", "cells": 6, "density": {"method": "The volume that VASP's r²SCAN+rVV10 gave after the learned potential's quench.", "known_error": "It was about 4% under the measured density in 32 chalcogenide glasses and films.", "g_per_cm3": 5.1}, "thermal_conductivity": {"method": "Calculated by the harmonic theory of Allen and Feldman, in r²SCAN+rVV10 without spin, by our plane-wave PAW DFT code. That relaxed each cell's atoms again at its volume, to 0.003 eV/Å, and found its force constants by perturbation theory, at 300 eV and Γ. They were interpolated to 4×4×4 wavevectors, with the long-ranged forces of the Born charges. Those forces are left out in cells 2, 4 and 6, where the filled and empty levels at that k-point, which may be a defect's, lie within 0.5 eV, and the levels there are smeared by 0.05 eV. A mode's diffusivity sums its couplings to the others by the heat flux, and we gave that sum's delta function a Gaussian's standard deviation of 0.33 to 0.35 meV, which is four spacings of the lower half of the modes. The modes have Bose–Einstein statistics, and the structure is frozen at every temperature. Anharmonicity, the long free paths of sound waves, any electrons' heat and a film's interfaces are left out.", "known_error": "It usually reads low, and it failed its check on changes. For about 35 chalcogenide glasses and films at room temperature, it gave a median of about 0.75 of the measured value, and 0.6 to 1.15 for eight in ten. Most bulk selenides read about 0.7, as did Ge₂Sb₂Te₅, the best-measured film, while one laboratory's films and two Te-rich glasses mostly read high. It followed the changes among bulk Ge–Ga–Se glasses, but among like tellurides it did worse than assuming none. Other temperatures are unchecked, and many such glasses soften or crystallise below 600 K.", "numerical_tests": "In tests on about ten chalcogenide cells, another k-point moved the value at 300 K by up to 4%, and the recommended 500 eV by about 1% at most. Leaving out the Born charges' forces lowered it by 2 to 6%. VASP's force constants, with our own sum, gave 7% more in one cell. Twice the atoms moved GeSe₂'s by −1 ± 3%.", "at_300_k_w_per_m_k": 0.153, "its_standard_error_over_the_cells": 0.002, "by_cell_at_300_k_w_per_m_k": {"1": 0.154, "2": 0.15, "3": 0.158, "4": 0.159, "5": 0.152, "6": 0.144}, "thermal_diffusivity_at_300_k_mm2_per_s": 0.118, "by_temperature_w_per_m_k": {"100 K": 0.142, "150 K": 0.148, "200 K": 0.151, "250 K": 0.152, "300 K": 0.153, "400 K": 0.154, "500 K": 0.154, "600 K": 0.154}, "notes_on_the_results": {"cautions": ["Cell 2: Its response to a field was very uneven, or off by over 10% by the program's estimate, so it was run again without the field."]}}, "minimum_thermal_conductivity": {"method": "Cahill and Pohl's formula, for comparison, with the speeds of sound from Voigt's averages of VASP's r²SCAN+rVV10 elastic constants. For those a learned potential proposed how the ions follow a strain.", "known_error": "It reads high. For about 35 chalcogenides, the value at 300 K was a median 1.3 times the measured one, and 1.1 to 2.1 for eight in ten. Such cells' Young's moduli average about 14% under the measured ones, so the speeds are probably a little low.", "longitudinal_and_transverse_speeds_km_per_s": [2.49, 1.37], "at_300_k_w_per_m_k": 0.29, "at_high_temperature_w_per_m_k": 0.3}, "thermodynamics": {"method": "Our harmonic sums over the same r²SCAN+rVV10 modes of our DFT code, at constant volume.", "known_error": "They weren't checked against measurements. They leave out anharmonicity, expansion, the glass transition and the configurational entropy.", "heat_capacity_j_per_g_k": {"100 K": 0.199, "150 K": 0.23, "200 K": 0.244, "250 K": 0.251, "300 K": 0.255, "400 K": 0.26, "500 K": 0.262, "600 K": 0.263}, "vibrational_entropy_at_300_k_j_per_k_and_mole_of_atoms": 43.8, "zero_point_energy_mev_per_atom": 23.2}, "vibrations": {"method": "Our sums over the same harmonic r²SCAN+rVV10 modes and Allen–Feldman diffusivities of our DFT code, with the cells pooled. A participation ratio is 1 where all atoms share a mode's energy equally.", "known_error": "They weren't checked against measurements. In four cells of various glasses, VASP's wavenumbers agreed within about 5 cm⁻¹ (root mean square). So small a cell describes the lowest band poorly, and overstates a localised mode's participation ratio.", "columns": ["per cent of the modes", "their mean diffusivity in mm²/s", "per cent of the conductivity at 300 K", "their mean participation ratio at Γ", "per cent of the infrared intensity at Γ, by the Born charges of cells 1, 3 and 5"], "by_wavenumber_per_cm": {"0 to 20": [2.2, 0.54, 10.3, 0.34, 0.7], "20 to 40": [9.1, 0.306, 24.6, 0.43, 2.2], "40 to 60": [12.6, 0.212, 23.6, 0.45, 3.4], "60 to 80": [13.5, 0.156, 18.5, 0.46, 5.3], "80 to 100": [11.1, 0.107, 10.4, 0.41, 6.0], "100 to 120": [6.6, 0.057, 3.2, 0.27, 5.3], "120 to 140": [5.8, 0.043, 2.1, 0.19, 12.7], "140 to 160": [6.5, 0.041, 2.3, 0.19, 13.3], "160 to 180": [6.9, 0.029, 1.7, 0.16, 9.3], "180 to 200": [5.2, 0.021, 0.9, 0.11, 9.5], "200 to 220": [5.3, 0.021, 0.9, 0.11, 8.5], "220 to 240": [5.4, 0.018, 0.8, 0.1, 7.7], "240 to 260": [4.4, 0.013, 0.4, 0.08, 8.6], "260 to 280": [3.2, 0.008, 0.2, 0.06, 5.0], "280 to 300": [2.0, 0.005, 0.1, 0.05, 1.8], "300 to 320": [0.2, 0.0, 0.0, 0.03, 0.4]}}, "dielectric_response": {"method": "Perturbation theory in r²SCAN+rVV10 by our DFT code, on one shifted k-point, with the ions' part from the harmonic modes at Γ. One soft mode can dominate that part in a cell, so these are medians over cells 1, 3 and 5.", "known_error": "These weren't checked against measurements, and defect levels in a quenched cell's gap can inflate them. In 99 chalcogenide cells the electronic constant was a median 6% above that of a method in VASP, and the static one 9%. In cells 1, 3 and 5, the program warned that the k-points may be too few for this response.", "electronic_dielectric_constant": 14.9, "static_dielectric_constant": 28.3, "mean_born_charges_e": {"Ge": 2.32, "Se": -2.02, "Te": -1.21}}, "run_times": ["r²SCAN+rVV10 relaxation, perturbation theory with a field and Allen–Feldman sums in our DFT code, 4 runs (100 atoms): 939 to 1,174 s each on 16 vCPUs (AMD EPYC).", "r²SCAN+rVV10 relaxation, perturbation theory and Allen–Feldman sums in our DFT code, 3 runs (100 atoms): 892 to 1,079 s each on 16 vCPUs (AMD EPYC)."]}